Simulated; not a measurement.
{"formula": "NaCaTiTaO6", "space_group": "Pc", "property": "band gap", "method": {"name": "HSE06, without phonons or spin–orbit coupling, but for the values that name the coupling", "program": "dft"}, "notes": ["HSE06's band edges were sought on its k-mesh, at points where the ground state's bands lie at or near their edges, and where its own levels pointed to a narrower gap. So a place that symmetry doesn't fix is usually taken from those bands, and is only rough.", "The change that spin–orbit coupling makes to the gap is from HSE06 made self-consistent with it.", "Coordinates of k are in the reciprocal axes of the conventional cell."], "structure": {"cell": {"a": 5.402, "b": 5.497, "c": 9.395, "beta": 125.01}, "sites": [["Na", "2a", 0, 0.2262, 0], ["Ca", "2a", 0.486, 0.2976, 0.4994], ["Ti", "2a", 0.2407, 0.2459, 0.7516], ["Ta", "2a", 0.7408, 0.2416, 0.2488], ["O", "2a", 0.0045, 0.4649, 0.7866], ["O", "2a", 0.0888, 0.0411, 0.2916], ["O", "2a", 0.4287, 0.4638, 0.2143], ["O", "2a", 0.5036, 0.0471, 0.7085], ["O", "2a", 0.569, 0.2682, 0.9986], ["O", "2a", 0.9222, 0.2327, 0.5016]], "relaxed_in": "r²SCAN", "starting_structure": "a calculated one from the Materials Project"}, "values": {"band_gap_eV": 4.09, "gap_type": "indirect, but nearly direct", "valence_top_at": "near k = (0.01, 0, 0.22)", "conduction_bottom_at": "Γ", "least_direct_gap_eV": 4.11, "least_direct_gap_at": "Γ", "band_gap_with_spin_orbit_eV": 4.04, "least_direct_gap_with_spin_orbit_eV": 4.07}, "ground_state": {"method": "r²SCAN", "program": "dft", "energy_above_hull_meV_per_atom": 12, "band_gap_eV": 2.98, "band_gap_with_spin_orbit_eV": 2.95, "magnetic_order": "none"}, "notes_on_the_results": {"notes": ["At their nearest, the two edges' k-points lie 0.18 Å⁻¹ apart."], "on_the_method": {"known_error": "In our tests on 35 oxides of early transition metals to which it gave over 4 eV, HSE06's gap was always wider than the measured one, mostly an edge of absorption, by 1.0 eV on average."}}, "run_times": {"this_property": ["HSE06 single point with band energies, 2 runs (20 atoms): 13 s (18 k-points, bands at 1 k-point) and 28 s (54 k-points, bands at 10 k-points) on 16 vCPUs (AMD EPYC).", "HSE06+SOC single point with band energies (20 atoms, 18 k-points, bands at 1 k-point): 64 s on 16 vCPUs (Intel Xeon 6975P-C).", "Together these used 28 vCPU-minutes."]}}